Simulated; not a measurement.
{"fragment": "SiI3N(C(CH3)(NCH3))(CH3)", "formula": "SiC4H9N2I3", "face": "CoSi(100)", "about": "Part of a network of reactions for the thermal atomic layer deposition of CoSi on itself. The slab was cut from the crystal at rev-vdW-DF2's lattice (a = 4.419 Å), and is 7.5 Å thick, with its lowest 50% of atoms held and Co and Si outermost. In rev-vdW-DF2 it had the lowest surface energy, by only 1 to 3%, of 29 endings of 6 low-index faces that aren't polar, each in its smallest cell, at chemical potentials midway between those of the film's equilibria with its two neighbouring solids. In rev-vdW-DF2's tests of this slab with Cl, CO and an adatom, a finer k-mesh than the energies' moved an energy of adsorption by up to 0.008 eV (0.5%), a wider cell (where the site was the same) by 0.005 eV (0.3%), and more held layers by 0.01 eV (0.7%), where the percentages are of those energies' mean size. The clean slab has no moment in rev-vdW-DF2, but r²SCAN+rVV10 has a magnetic state that is 20 meV an atom lower, which isn't used.", "method": "Plane-wave PAW DFT. rev-vdW-DF2 made the structures and vibrations, from starts that learned potentials proposed, and r²SCAN+rVV10, optB88-vdW and RPBE are single points on those structures. optB88-vdW is close kin to rev-vdW-DF2, so their agreement shows little, and RPBE has no dispersion, so it binds large fragments too weakly. A star marks what is adsorbed. Each fragment is alone in its cell on a clean face, where a film that grows is crowded and rough. Energies are electronic, with no zero-point energy unless they say so. The slab is Co64Si64, with its lowest 64 atoms held, in a cell of 1.56 nm² by 27.5 Å, with a dipole correction. Its k-mesh is 2×2 shifted for structures and 2×2 shifted for energies, which are extrapolated from a Gaussian smearing of 0.2 eV. Each energy had a search for lower electronic states. rev-vdW-DF2's also tested for a magnet, and the other methods have spin only where it found one. Free molecules and solids were relaxed in rev-vdW-DF2 too, in cells and meshes of their own, and each method has one cutoff for them and the slab. Atoms count as bonded within 1.22 times the sum of their covalent radii plus 0.1 Å, and hollows of different stacking aren't told apart. Wavenumbers are with the slab held still, so by the reduced mass the stretch of a bond to one of its atoms is too low, by up to about half where that atom is much the lighter.", "search": "The learned potential PET-MAD relaxed 112 starts, which were made by bringing the free molecule down onto the face, so a form that lies behind a barrier isn't among them. It then tried 96 changes to the lowest. Another learned potential relaxed 144 more starts. DFT relaxed 4 of the proposed structures.", "known_errors": ["Against 9 binding energies of H, O and small molecules on Ru, Rh and Ir, derived from measurements, the mean absolute error was 0.33 eV (29% of the mean size) in rev-vdW-DF2, 0.49 (43%) in r²SCAN+rVV10, 0.33 (29%) in optB88-vdW and 0.29 (25%) in RPBE. In rev-vdW-DF2, all of them were too strong. RPBE's error is mostly that of NH₃ and two alkanes, which it binds too weakly or not at all. In rev-vdW-DF2, 7 differences between them of over 0.2 eV (0.61 on average) were 25% off, and 100% had the right sign. So rev-vdW-DF2 missed our pass mark (0.2 eV and 25%, with differences under 50% off and 85% right in sign). Trends between faces are barely tested. No measured case had a halogen, a precursor or a large ligand, or was on Mo or a compound.", "A random 75 early fragments were searched again, about three times as hard and from another seed. In rev-vdW-DF2 that found a state over 0.1 eV lower (3% of a mean formation energy) in 6 of them, by at most 0.8 eV. The larger ones among them had had about 50 to 65 starts on PET-MAD, where later ones have 112."], "adsorption_energy_eV": {"reaction": "SiI3N(C(CH3)(NCH3))(CH3)(g) → SiI3N(C(CH3)(NCH3))(CH3)*", "rev-vdW-DF2": -2.0, "r²SCAN+rVV10": -2.27, "optB88-vdW": -2.03, "RPBE": 0.46, "range": "2.73 eV, 162% of their mean size (0.27 eV without RPBE)", "signs": "differ, but only by RPBE's"}, "formation_energy_eV": {"reaction": "4 CH4(g) + 2 NH3(g) + SiH4(g) + 3 HI(g) → SiI3N(C(CH3)(NCH3))(CH3)* + 10 H2(g)", "rev-vdW-DF2": -0.17, "r²SCAN+rVV10": 0.07, "optB88-vdW": -0.33, "RPBE": 3.77, "range": "4.10 eV, 378% of their mean size (0.40 eV without RPBE)", "signs": "differ"}, "desorption": {"about": "Whole, by detailed balance with an ideal gas, assuming that every collision sticks with no barrier, on 15 sites a nm². It may react sooner. The adsorbate's atoms vibrate harmonically on a rigid slab, with imaginary modes and those under 50 cm⁻¹ raised to that, which understates the entropy of what is loosely bound.", "°C": [200, 300, 400], "rev-vdW-DF2_zero_point_change_on_adsorbing_eV": 0.01, "free_energy_of_adsorption_at_10_Pa_eV": {"rev-vdW-DF2": [-0.28, 0.08, 0.43], "r²SCAN+rVV10": [-0.55, -0.19, 0.16], "optB88-vdW": [-0.31, 0.05, 0.4]}, "log10_rate_constant_per_s": {"rev-vdW-DF2": [0.6, 4.2, 6.7], "r²SCAN+rVV10": [-2.3, 1.8, 4.7], "optB88-vdW": [0.3, 4.0, 6.5], "range": [2.9, 2.4, 2.0]}, "unbound_at_this_structure_or_too_weakly_bound_for_a_rate_in": ["RPBE"]}, "in_rev-vdW-DF2": {"bonded": "N to 1 Co and 1 Si; C to 1 Co; I to 1 Co (×2)", "bonds_to_the_slab_Å": {"N5–Si(s)": [1.89], "N5–Co(s)": [2.06], "C6–Co(s)": [2.06], "I17–Co(s)": [2.54], "I19–Co(s)": [2.61]}, "own_bonds_Å": {"C1–N5": 1.48, "N5–C6": 1.41, "C6–C7": 1.52, "C6–N11": 1.46, "N11–C12": 1.48, "N11–Si16": 1.74, "Si16–I17": 2.51, "Si16–I18": 2.51, "Si16–I19": 2.6}, "bader_charge_e": -0.58, "bader_charges_e": {"C1": 0.29, "N5": -1.31, "C6": 0.57, "C7": 0.03, "N11": -1.42, "C12": 0.27, "Si16": 1.74, "I17": -0.27, "I18": -0.41, "I19": -0.26}, "work_function_eV": {"clean": 4.79, "with_it": 4.1}, "d_band_centre_of_the_bonded_atoms_when_clean_eV": -1.05, "largest_move_of_a_slab_atom_Å": 0.2, "wavenumbers_cm-1": "26 31 38 53 68 72 88 97 111 113 138 153 183 197 213 238 263 282 290 305 341 373 385 411 442 481 575 654 790 901 989 1010 1034 1064 1079 1084 1140 1173 1234 1351 1391 1396 1406 1414 1422 1430 1441 1459 2893 2899 2919 2960 2987 2998 3019 3021 3054", "poses_and_their_eV_above_it_on_the_structures_mesh": [["N to 1 Co; I to 1 Co (×2)", 0.0], ["N to 1 Co and 1 Si; C to 1 Co; I to 1 Co (×2)", 0.0], ["N to 1 Co and 1 Si; C to 1 Co; I to 1 Co (×2)", 0.03]], "structure_Å": "C1 0.00 0.00 2.41; H2 -1.03 0.36 2.28; H3 0.28 0.04 3.48; H4 0.03 -1.04 2.07; N5 0.99 0.78 1.63; C6 1.30 2.09 2.08; C7 0.32 2.72 3.06; H8 0.36 3.81 2.99; H9 -0.71 2.43 2.82; H10 0.55 2.42 4.10; N11 2.69 2.37 2.43; C12 2.92 3.78 2.82; H13 4.00 3.99 2.84; H14 2.50 4.01 3.81; H15 2.47 4.44 2.07; Si16 3.86 1.33 3.17; I17 3.80 -1.10 2.57; I18 3.76 1.45 5.67; I19 6.31 2.05 2.65; Si(s) 1.67 0.00 0.05; Co(s) 0.63 2.15 0.13; Co(s) 3.75 -1.03 0.03; Co(s) 6.78 2.07 0.07"}, "doubts": ["Some of these results are doubtful; see the notes after them."], "notes_on_the_results": {"doubts": ["In DFT 1 of its 4 starts didn't stay whole, and the lowest of those became Me-amd* + SiI3*, so this minimum may be a high and short-lived one, whose energy is no guide to how strongly the face binds it."]}, "run_times": ["a search for a fragment's poses with the learned potential PET-MAD (147 atoms): 1,916 s on 16 vCPUs (AMD EPYC).", "relaxations with a learned potential, and not DFT (147 atoms): 34 s on one shared H100.", "rev-vdW-DF2 relaxation of a slab, 5 runs (128 to 147 atoms): 64 to 806 s each on 16 vCPUs (AMD EPYC, Intel Xeon).", "rev-vdW-DF2 single point on a slab, with a search for lower electronic states, 4 runs (128 to 147 atoms): 39 to 3,077 s each on 16 vCPUs (AMD EPYC, Intel Xeon).", "r²SCAN+rVV10 single point on a slab, with a search for lower electronic states, 2 runs (128 to 147 atoms): 226 to 550 s each on 16 vCPUs (AMD EPYC, Intel Xeon).", "optB88-vdW single point on a slab, with a search for lower electronic states, 2 runs (128 to 147 atoms): 64 to 237 s each on 16 vCPUs (AMD EPYC, Intel Xeon).", "RPBE single point on a slab, with a search for lower electronic states, 2 runs (128 to 147 atoms): 42 to 190 s each on 16 vCPUs (AMD EPYC, Intel Xeon).", "rev-vdW-DF2 force constants of an adsorbate by finite differences in the DFT code, 4 runs (147 atoms): 904 to 3,273 s each on 16 vCPUs (AMD EPYC, Intel Xeon)."]}